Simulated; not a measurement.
{"formula": "GeBr3Cl", "space_group": "Pmn2_1", "property": "effective masses", "method": {"name": "r²SCAN+rVV10 without spin–orbit coupling or phonons, as the bare bands' conductivity masses, averaged over each edge's carriers at 300 K", "program": "The DFT code and BoltzTraP2 26.3.1", "known_error": "We have no test on crystals of molecules, whose masses depend strongly on the functional, and whose real carriers often hop as small polarons."}, "notes": ["A carrier's mass is the harmonic mean over directions.", "The distance to the next band is the least at one k-point, among the states within 0.1 eV of the edge.", "Coordinates of k are in the reciprocal axes of the conventional cell.", "The remaining notes are on the crystal's structure and ground state.", "In a crystal of molecules, the gap in r²SCAN+rVV10 was typically 35 to 45% narrower than by G₀W₀ in our tests."], "caution": "The crystal's structure or ground state is in some doubt; see the notes after the results.", "values": {"electron_mass_mₑ": 2.2, "electron_masses_by_direction_mₑ": {"along a": 1.0, "along c": 3.4, "along b": 13}, "electron_density_of_states_mass_mₑ": 4.9, "effective_density_of_conduction_states_at_300_K_per_cm3": 2.7e+20, "conduction_bottom_at": "Γ", "distance_to_the_next_conduction_band_eV": 0.0, "hole_mass_mₑ": 2.9, "hole_masses_by_direction_mₑ": {"along c": 1.7, "along a": 3.0, "along b": 7.4}, "hole_density_of_states_mass_mₑ": 4.7, "effective_density_of_valence_states_at_300_K_per_cm3": 2.6e+20, "valence_top_at": "near k = (0.03, 0, 0.37)", "distance_to_the_next_valence_band_eV": 0.0}, "structure": {"cell": {"a": 7.908, "b": 6.499, "c": 6.387}, "sites": [["Ge", "2a", 0, 0.1663, 0], ["Br", "2a", 0, 0.1868, 0.3557], ["Br", "4b", 0.2342, 0.3266, 0.8719], ["Cl", "2a", 0, 0.8543, 0.8986]], "relaxed_in": "r²SCAN+rVV10", "starting_structure": "a calculated one from the Alexandria database"}, "ground_state": {"method": "r²SCAN+rVV10", "program": "dft", "energy_above_hull_meV_per_atom": 11, "magnetic_order": "none"}, "notes_on_the_results": {"notes": ["The remaining notes are on the crystal's structure and ground state.", "The crystal's relaxation moved far from the starting structure."]}, "run_times": {"this_property": ["r²SCAN+rVV10 single point with band energies, 2 runs (10 atoms, 36 k-points): 17 s (bands at 1 k-point) and 28 s (bands at 39 k-points) on 4 vCPUs (Intel Xeon).", "r²SCAN+rVV10 single point with band energies, 5 runs (10 atoms, 36 k-points): from 13 s (bands at 85 k-points) to 30 s (bands at 320 k-points) on 16 vCPUs (Intel Xeon), summing to 93 s.", "BoltzTraP2, band interpolation and Boltzmann transport (10 atoms, 9 bands, 560 irreducible k-points): 13 s on 4 vCPUs (Intel Xeon).", "Together these used 29 vCPU-minutes."]}}